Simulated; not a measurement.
{"formula": "RaPbBr4", "space_group": "P4/mmm", "property": "effective masses", "method": {"name": "r²SCAN+rVV10 without spin–orbit coupling or phonons, as the bare bands' conductivity masses, averaged over each edge's carriers at 300 K", "program": "The DFT code and BoltzTraP2 26.3.1", "known_error": "Without spin–orbit coupling, masses in compounds of Tl, Pb, Bi, Po or At can be far off, and in our tests on two lead chalcogenides were about four times the measured ones or more."}, "notes": ["A carrier's mass is the harmonic mean over directions.", "The distance to the next band is the least at one k-point, among the states within 0.1 eV of the edge.", "Spin–orbit coupling on its heavy atoms can change the masses markedly.", "The remaining notes are on the crystal's structure and ground state.", "Nearly all the compounds of Ra from which the hull is built are copies of like elements' compounds, so a missing competing phase is likelier than usual.", "Without spin–orbit coupling, the gap in r²SCAN+rVV10 of a halide of Tl or Pb is typically about 10% too narrow.", "With spin–orbit coupling a gap in r²SCAN+rVV10 is usually too narrow, so it needn't be nearer the real one than the gap without."], "caution": "Some of these results are doubtful; see the notes after them.", "structure": {"cell": {"a": 5.334, "c": 7.651}, "sites": [["Ra", "1a", 0, 0, 0], ["Pb", "1d", 0.5, 0.5, 0.5], ["Br", "4i", 0, 0.5, 0.2663]], "relaxed_in": "r²SCAN+rVV10", "starting_structure": "a guess, made by putting other elements into another crystal's structure, with its cell estimated from like compounds, by learned potentials and a fit to DFT's volumes"}, "values": {"electron_mass_mₑ": 0.39, "electron_masses_by_direction_mₑ": {"in the ab plane": 0.3, "along c": 1.1}, "electron_density_of_states_mass_mₑ": 0.45, "effective_density_of_conduction_states_at_300_K_per_cm3": 7.6e+18, "conduction_bottom_at": "Z", "distance_to_the_next_conduction_band_eV": 1.55, "hole_mass_mₑ": 1.3, "hole_masses_by_direction_mₑ": {"in the ab plane": 0.94, "along c": 3.9}, "hole_density_of_states_mass_mₑ": 3.6, "effective_density_of_valence_states_at_300_K_per_cm3": 1.7e+20, "valence_top_at": "M", "distance_to_the_next_valence_band_eV": 0.0}, "ground_state": {"method": "r²SCAN+rVV10", "program": "dft", "energy_above_hull_meV_per_atom": 54, "magnetic_order": "none"}, "notes_on_the_results": {"notes": ["With spin–orbit coupling the valence top is at Z, so the holes' masses may differ from these."]}, "run_times": {"this_property": ["r²SCAN+rVV10 single point with band energies (6 atoms, 36 k-points, bands at 39 k-points): 25 s on 4 vCPUs (Intel Xeon).", "r²SCAN+rVV10 single point with band energies, 5 runs (6 atoms, 36 k-points): from 10 s to 16 s (both of those: bands at 320 k-points) on 16 vCPUs (Intel Xeon), summing to 65 s.", "BoltzTraP2, band interpolation and Boltzmann transport (6 atoms, 7 bands, 645 irreducible k-points): 24 s on 4 vCPUs (AMD EPYC).", "Together these used 21 vCPU-minutes."]}}